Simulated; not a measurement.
{"formula": "WMo3Te6Se2", "space_group": "P3m1", "property": "band gap", "method": {"name": "HSE06, without phonons or spin–orbit coupling, but for the values that name the coupling", "program": "dft", "known_error": "In our tests on 27 semiconductors to which it gave under 1 eV, HSE06 missed the measured gap by 0.2 eV on average."}, "notes": ["The change that spin–orbit coupling makes to the gap is from HSE06 made self-consistent with it.", "The gap with the coupling is the one to compare with measurement.", "In our tests on 16 gaps under 4 eV, HSE06 with the coupling was 0.2 eV narrower than measured on average, and it can be 1 eV narrower in an ionic crystal."], "caution": "Some of these results are doubtful; see the notes after them.", "values": {"band_gap_eV": 0.41, "gap_type": "direct", "valence_top_at": "K", "conduction_bottom_at": "K", "least_direct_gap_eV": 0.41, "band_gap_with_spin_orbit_eV": 0.08, "least_direct_gap_with_spin_orbit_eV": 0.08}, "structure": {"cell": {"a": 3.479, "c": 27.849}, "sites": [["W", "1a", 0, 0, 0], ["Mo", "1a", 0, 0, 0.4858], ["Mo", "1b", "1/3", "2/3", 0.2429], ["Mo", "1b", "1/3", "2/3", 0.7428], ["Te", "1a", 0, 0, 0.6775], ["Te", "1a", 0, 0, 0.8081], ["Te", "1b", "1/3", "2/3", 0.0655], ["Te", "1b", "1/3", "2/3", 0.4205], ["Te", "1b", "1/3", "2/3", 0.5511], ["Te", "1b", "1/3", "2/3", 0.9345], ["Se", "1a", 0, 0, 0.1853], ["Se", "1a", 0, 0, 0.3005]], "relaxed_in": "r²SCAN+rVV10", "starting_structure": "a calculated one from the Alexandria database"}, "ground_state": {"method": "r²SCAN+rVV10", "program": "dft", "energy_above_hull_meV_per_atom": 44, "band_gap_eV": 0.22, "band_gap_with_spin_orbit_eV": 0.0, "magnetic_order": "none"}, "notes_on_the_results": {"notes": ["In so narrow a gap the coupling may have inverted the bands, which this calculation doesn't check."]}, "run_times": {"this_property": ["HSE06 single point with band energies, 4 runs (12 atoms): from 46 s to 70 s (both of those: 64 k-points, bands at 4 k-points) on 16 vCPUs (AMD EPYC), summing to 3.9 min.", "HSE06 single point, 2 runs (12 atoms): 33 s (49 k-points) and 34 s (64 k-points) on 16 vCPUs (AMD EPYC).", "HSE06+SOC single point with band energies, 2 runs (12 atoms, 49 k-points): 2.8 min (bands at 1 k-point) and 5.1 min (bands at 4 k-points) on 32 vCPUs (AMD EPYC).", "Together these used 5.5 vCPU-hours."]}}